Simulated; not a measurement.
{"formula": "ZrCuSiP", "space_group": "P4/nmm", "property": "electron–phonon coupling and superconductivity", "method": {"name": "Harmonic phonons and their coupling to the electrons by linear response in r²SCAN, without spin–orbit coupling, and then the isotropic Eliashberg equations, with an assumed μ* of 0.13, the conventional value (arXiv:cond-mat/9604124), which we take at the phonons' root mean square energy", "program": "dft", "known_error": "In our tests on 39 superconductors it gave 0.3 to 5.5 times the measured transition temperature, and typically 1.3 times, on 20 its λ was typically 1.5 times the value inferred from experiment, and a few metals that hardly superconduct, or don't, got transitions of up to 12 K."}, "notes": ["The mesh of phonons stands for a supercell 14 Å wide. The electrons' smearing of 0.4 eV, with which the phonons were calculated, can hide a weak charge-density wave. For the sums over the Fermi surface, the phonons and their coupling were interpolated onto a much denser mesh.", "With an eighth of the points on the mesh for the Fermi surface, λ comes out within 1%. The full mesh's density of states is within 3% of the converged one. The phonons' own mesh wasn't refined. At q = (0, 0, 0.5), q = (0.5, 0, 0.5) and q = (0.5, 0.5, 0.5) in the reciprocal axes of the cell that is given, where a distortion would double the primitive cell, the phonons are merely interpolated, so an instability there could be missed.", "A transition temperature of zero means that none was found down to 0.1 K."], "structure": {"origin_choice": 2, "cell": {"a": 3.578, "c": 9.511}, "sites": [["Zr", "2c", 0.25, 0.25, 0.2713], ["Cu", "2a", 0.75, 0.25, 0], ["Si", "2b", 0.75, 0.25, 0.5], ["P", "2c", 0.25, 0.25, 0.831]], "relaxed_in": "r²SCAN", "starting_structure": "a calculated one from the Materials Project"}, "values": {"electron_phonon_coupling_lambda": 0.16, "lambda_by_the_element_that_moves": {"Zr": 0.04, "Cu": 0.02, "Si": 0.05, "P": 0.04}, "three_lowest_branches_share_of_lambda_percent": 8, "most_strongly_coupled_share_of_the_zone_that_gives_half_of_lambda_percent": 39, "superconducting_temperature_K": 0.0, "superconducting_temperature_at_other_mu_star_K": {"0.10": 0, "0.16": 0}, "superconducting_temperature_anisotropic_K": 0.0, "sommerfeld_coefficient_with_phonon_enhancement_mJ_per_K2_per_mol_of_formula_units": 1.5, "states_of_both_spins_at_fermi_level_per_eV_per_atom": 0.14, "plasma_energy_eV": 3.3, "root_mean_square_fermi_speed_1e6_m_per_s": 0.67, "coupling_weighted_logarithmic_mean_phonon_energy_meV": 29, "coupling_weighted_root_mean_square_phonon_energy_meV": 33, "lambda_times_mean_square_phonon_energy_meV2": 170, "phonon_energy_below_which_half_of_lambda_lies_meV": 34, "highest_phonon_energy_meV": 46}, "ground_state": {"method": "r²SCAN", "program": "dft", "energy_above_hull_meV_per_atom": 18, "magnetic_order": "none"}, "run_times": {"this_property": ["r²SCAN single point, 2 runs (8 atoms): 6 s (100 k-points) and 14 s (726 k-points) on 4 vCPUs (AMD EPYC).", "r²SCAN relaxation (8 atoms, 324 k-points, 2 steps): 10 s on 4 vCPUs (AMD EPYC).", "r²SCAN DFPT electron–phonon coupling with its ground state, Boltzmann resistivity and Eliashberg equations (8 atoms, 128 k-points, 16-point q-mesh, 3,456-point fine k- and q-mesh): 41 min on 16 vCPUs (AMD EPYC).", "Together these used 11 vCPU-hours."]}}